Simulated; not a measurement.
{"formula": "VAl10", "space_group": "Fd-3m", "property": "lattice thermal conductivity", "of": {"temperature_K": 300}, "method": {"name": "the phonons' Boltzmann equation with three-phonon, four-phonon and isotope scattering but none by electrons, and wave-like tunnelling between branches, on forces from r²SCAN", "program": "The DFT code, phono3py 4.13 and FourPhonon 1.3, with our own scripts for the force constants", "known_error": "In our test on six metals, against the lattice's part in published calculations that have the electrons' scattering, three came within 15% and three were about 2 to 4 times too high, and four carbides and nitrides that we checked for their high values were 4 to 9 times too high."}, "notes": ["The conductivity is a mean over directions, for the perfect lattice as it is at 0 K, whether or not that survives to this temperature.", "The force constants were fitted to the forces in 24 randomly displaced supercells, without the long-range forces of Born charges, which need a gap.", "In r²SCAN the crystal has no gap, or one of under 0.1 eV. Heat that electrons carry, which is most of a good metal's, is left out, and so is their scattering of phonons. In our test, InAs, InSb and black phosphorus, whose calculated gaps are under 0.1 eV, came within 13% of their measured conductivities. Cu, TiC and θ-TaN came within 15% of the lattice's part in published calculations that have that scattering, but W was 4 times as high. Al was about 2 to 3.5 times as high as published even without it. TiN, HfN, TaC and NbC, which were checked for their high values, were 4 to 9 times as high as published lattice parts.", "The strongest bonds set the cubic forces' share, which says little of a loosely held atom.", "The carriers' medians are weighted by the heat that each mode carries, and that of the free path needn't be the product of the other two. These medians follow whichever modes still carry the heat, so more scattering can raise them.", "Branches are counted from the lowest at each wavevector.", "The phonons' mesh has 125 wavevectors, and a listed mode's share of the heat is that of all its equivalent wavevectors together. The modes nearest Γ also stand for the longer waves that the mesh misses, so their shares, and those of the lowest frequencies, depend on the mesh.", "Tunnelling between branches is in the conductivity, and is left out of the shares of the heat and of the medians. Tunnelling isn't calculated again for any figure in grains, with one isotope or without four-phonon scattering.", "The grains' walls are taken to scatter every phonon.", "The heat capacity and the diffusivity too are the vibrations' alone.", "The supercells' electrons are smeared by 0.2 eV, which weakens any anomaly that comes from the Fermi surface.", "Wavevectors q are in the reciprocal axes of the conventional cell."], "values": {"conductivity_W_per_m_K": 2.1, "isotopically_pure_conductivity_W_per_m_K": 2.1, "conductivity_in_100_nm_grains_W_per_m_K": 1.8, "lattice_thermal_diffusivity_mm2_per_s": 0.99, "isochoric_heat_capacity_MJ_per_m3_K": 2.18, "heat_carriers": {"median_free_path_nm": 18, "median_speed_km_per_s": 3.9, "median_lifetime_ps": 3.9, "percent_of_heat_capacity_that_carries_half_the_heat": 0.37}, "frequency_below_which_heat_is_carried_cm-1": {"50%": 64, "90%": 231}, "percent_of_heat_by_frequency_cm-1": {"0 to 50": 20, "50 to 100": 52, "100 to 150": 9, "150 to 200": 7, "200 to 250": 4, "250 to 300": 5, "over 300": 4}, "percent_of_heat_by_branch": {"1": 19, "2": 22, "3": 29, "4": 0, "5": 0, "6": 0, "7 to 132": 28}, "modes_that_carry_the_most_heat": [{"branch": 3, "at": "q = (1/5, 1/5, 1/5)", "equivalent_wavevectors": 8, "frequency_cm-1": 64, "speed_km_per_s": 7.5, "lifetime_ps": 9.4, "percent_of_heat": 22.5}, {"branch": 3, "at": "q = (2/5, 0, 0)", "equivalent_wavevectors": 6, "frequency_cm-1": 65, "speed_km_per_s": 6.7, "lifetime_ps": 4.3, "percent_of_heat": 5.8}, {"branch": 2, "at": "q = (2/5, 2/5, 0)", "equivalent_wavevectors": 12, "frequency_cm-1": 61, "speed_km_per_s": 4.2, "lifetime_ps": 6.5, "percent_of_heat": 5.7}, {"branch": 1, "at": "q = (3/5, 1/5, 1/5)", "equivalent_wavevectors": 24, "frequency_cm-1": 64, "speed_km_per_s": 4.1, "lifetime_ps": 3.7, "percent_of_heat": 5.6}, {"branch": 2, "at": "q = (2/5, 0, 0)", "equivalent_wavevectors": 6, "frequency_cm-1": 44, "speed_km_per_s": 4.4, "lifetime_ps": 8.8, "percent_of_heat": 5.2}, {"branch": 1, "at": "q = (2/5, 0, 0)", "equivalent_wavevectors": 6, "frequency_cm-1": 44, "speed_km_per_s": 4.4, "lifetime_ps": 8.8, "percent_of_heat": 5.2}, {"branch": 1, "at": "q = (1/5, 1/5, 1/5)", "equivalent_wavevectors": 8, "frequency_cm-1": 32, "speed_km_per_s": 3.8, "lifetime_ps": 5.9, "percent_of_heat": 3.6}, {"branch": 2, "at": "q = (1/5, 1/5, 1/5)", "equivalent_wavevectors": 8, "frequency_cm-1": 32, "speed_km_per_s": 3.8, "lifetime_ps": 5.9, "percent_of_heat": 3.6}], "heat_capacity_weighted_anharmonic_linewidth_percent_of_frequency": 2.3, "cubic_forces_at_classical_thermal_displacements_percent_of_harmonic": 17, "four_phonon_percent_of_heat_carrying_phonons_scattering": 8, "tunnelling_percent_of_conductivity": 30}, "structure": {"origin_choice": 2, "cell": {"a": 14.339}, "sites": [["V", "16c", 0, 0, 0], ["Al", "16d", 0.5, 0.5, 0.5], ["Al", "48f", 0.2649, 0.125, 0.125], ["Al", "96g", 0.0597, 0.0597, 0.8233]], "relaxed_in": "r²SCAN", "starting_structure": "a calculated one from the Materials Project"}, "ground_state": {"method": "r²SCAN", "program": "dft", "energy_above_hull_meV_per_atom": 25, "magnetic_order": "none"}, "notes_on_the_results": {"notes": ["The conductivity would be 7% higher without four-phonon scattering, and unchanged in the relaxation-time approximation.", "Our own correction for the longest sound waves, which phono3py's mesh samples poorly, gives 15% of the conductivity.", "A separate calculation of its harmonic spectrum, by frozen waves, found no imaginary mode at its own wavevectors."]}, "run_times": {"this_property": ["Drawing of randomly displaced supercells: 2 s on 4 vCPUs (AMD EPYC).", "r²SCAN single point, 28 runs: from 44 s (132 atoms, 12 k-points) to 2.4 min (220 atoms, 12 k-points) on 16 vCPUs (AMD EPYC), summing to 40 min.", "phono3py and FourPhonon, phonon Boltzmann transport with three-phonon scattering and randomly sampled four-phonon processes, after a fit of force constants to given forces (44 atoms, 125 three-phonon q-points): 2.1 min on 16 vCPUs (AMD EPYC).", "Together these used 11 vCPU-hours."]}}